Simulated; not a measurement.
{"formula": "MgZnNiTi3O9", "space_group": "P3", "property": "relaxed structure and formation energy", "method": {"name": "r²SCAN+U (U = 2.4 eV on Ni and 1.4 eV on Ti)", "program": "dft", "known_error": "On oxides and halides with a U in our tests, it missed measured formation enthalpies by 0.03 eV per atom and volumes by 1% on average. Its competing phases and elements may have used any of our builds. Put on one zero, their energies agreed within 0.13 meV per atom in nine of ten, but about one magnetic run in fifty ended in another state."}, "notes": ["A learned potential took the relaxation's first steps, and DFT finished it. No distortion of lower symmetry was looked for, except any that an order of spins or orbitals brings, so the crystal may be unstable against one.", "The hull is built from a list of measured and predicted phases of these elements, in the same method. Most of those were relaxed by a learned potential and then loosely by DFT, which in a few left the potential's cell as it was.", "The energies of the metals with a U, and of O₂, F₂ and Cl₂, each have a shift that is fitted to measured formation enthalpies.", "A label such as Mg1 counts that element's sites, in the structure's order.", "Our list of phases has no other structure of this formula, so none was compared.", "The relaxed crystal is itself among the listed phases, one from the Materials Project.", "In our tests on oxides of divalent Mn or Ni, the gap in r²SCAN with a U was mostly too narrow, by up to 1.8 eV.", "r²SCAN+U can choose the wrong magnetic order, or give one to a crystal that really has none."], "caution": "Some of these results are doubtful; see the notes after them.", "values": {"formation_energy_eV_per_atom": -2.801, "energy_above_hull_meV_per_atom": 12, "band_gap_eV": 3.46, "gap_is_direct": true, "least_direct_gap_eV": 3.46, "density_g_per_cm3": 4.71, "volume_Å3_per_atom": 10.24, "magnetic_order": "ferrimagnetic", "kind_of_order_is_decided_in_this_method": false, "net_moment_μB_per_formula_unit": 0.0, "dimensions_of_bonding": 3, "is_polar": true, "nearest_neighbours_Å": {"Ti–O": 1.87, "Zn–O": 2.01, "Mg–O": 2.05, "Ni–O": 2.06}, "neighbours": {"Mg1 and Mg2": "6 O at 2.05 to 2.15 Å [MgO₆ octahedron, angles 77 to 102°]", "Zn1 and Zn2": "6 O at 2.01 to 2.24 Å [ZnO₆ octahedron, uneven bonds, angles 74 to 105°]", "Ni1 and Ni2": "6 O at 2.06 to 2.12 Å [NiO₆ octahedron, angles 79 to 100°]", "Ti1, Ti2, Ti3, Ti4 and Ti6": "6 O at 1.87 to 2.10 Å [TiO₆ octahedron, uneven bonds, angles 80 to 103°]", "Ti5": "6 O (3 at 1.87 and 3 at 2.10 Å) [TiO₆ octahedron, uneven bonds, angles 79 to 104°]", "O1, O3 and O4": "2 Ti at 1.87 to 2.10 Å, 1 Mg at 2.05 to 2.15 Å and 1 Ni at 2.06 to 2.12 Å", "O2 and O6": "2 Ti at 1.87 to 2.09 Å and 2 Zn at 2.01 to 2.24 Å", "O5": "2 Ti at 1.87 and 2.10 Å, 1 Mg at 2.05 Å and 1 Ni at 2.11 Å"}, "shortest_distances_of_other_pairs_Å": {"Ni–Ti": 2.85, "Mg–Ti": 2.89, "Mg–Ni": 2.97, "Ti–Ti": 2.98, "Zn–Ti": 2.98, "Zn–Zn": 3.02, "Zn–Ni": 3.98, "Mg–Zn": 3.99}, "lowest_mixture_of_other_formulas": [{"formula": "MgTi2O5", "space_group": "Cmcm", "share_of_atoms": 0.533, "formation_energy_eV_per_atom": -3.271, "structure_is_from": "the Materials Project"}, {"formula": "ZnNiTiO4", "space_group": "P4_122", "share_of_atoms": 0.467, "formation_energy_eV_per_atom": -2.289, "structure_is_by_analogy": true}], "energy_above_that_mixture_meV_per_atom": 12}, "structure": {"cell": {"a": 5.058, "c": 13.861}, "sites": [["Mg", "1a", 0, 0, 0], ["Mg", "1b", "1/3", "2/3", 0.3322], ["Zn", "1a", 0, 0, 0.7125], ["Zn", "1c", "2/3", "1/3", 0.6578], ["Ni", "1b", "1/3", "2/3", 0.0379], ["Ni", "1c", "2/3", "1/3", 0.3705], ["Ti", "1a", 0, 0, 0.2089], ["Ti", "1a", 0, 0, 0.4971], ["Ti", "1b", "1/3", "2/3", 0.5406], ["Ti", "1b", "1/3", "2/3", 0.8325], ["Ti", "1c", "2/3", "1/3", 0.1638], ["Ti", "1c", "2/3", "1/3", 0.8743], ["O", "3d", 0.0175, 0.6473, 0.9338], ["O", "3d", 0.0201, 0.7049, 0.5988], ["O", "3d", 0.0357, 0.3522, 0.4397], ["O", "3d", 0.3141, 0.0166, 0.1071], ["O", "3d", 0.3518, 0.3141, 0.2665], ["O", "3d", 0.3705, 0.0176, 0.7746]], "relaxed_in": "r²SCAN+U (U = 2.4 eV on Ni and 1.4 eV on Ti)", "before_relaxation": {"source": "a calculated one from the Materials Project", "space_group": "P3", "cell": {"a": 5.1, "c": 14.064}, "sites": [["Mg", "1a", 0, 0, 0], ["Mg", "1b", "1/3", "2/3", 0.3327], ["Zn", "1a", 0, 0, 0.7114], ["Zn", "1c", "2/3", "1/3", 0.6597], ["Ni", "1b", "1/3", "2/3", 0.0376], ["Ni", "1c", "2/3", "1/3", 0.3706], ["Ti", "1a", 0, 0, 0.2098], ["Ti", "1a", 0, 0, 0.4959], ["Ti", "1b", "1/3", "2/3", 0.5415], ["Ti", "1b", "1/3", "2/3", 0.8318], ["Ti", "1c", "2/3", "1/3", 0.163], ["Ti", "1c", "2/3", "1/3", 0.8759], ["O", "3d", 0.0163, 0.6455, 0.9339], ["O", "3d", 0.0212, 0.7045, 0.5987], ["O", "3d", 0.0359, 0.3507, 0.4396], ["O", "3d", 0.3159, 0.0188, 0.1068], ["O", "3d", 0.3502, 0.3119, 0.2669], ["O", "3d", 0.3707, 0.0164, 0.7748]]}}, "notes_on_the_results": {"notes": ["The lowest orders that were compared lie within 1 meV per magnetic atom of each other, so in this method the crystal would order only below about 10 K, if at all, unless other pairs of spins couple more strongly.", "Through its 6 O, each Mg shares a face with 1 Ti, edges with 3 Ni, and corners with 9 Ti. Through its 6 O, each Zn shares a face with 1 Ti, edges with 3 Zn, and corners with 9 Ti. Through its 6 O, each Ni shares a face with 1 Ti, edges with 3 Mg, and corners with 9 Ti. Through its 6 O, each Ti shares faces with 0 to 1 Mg, 0 to 1 Zn and 0 to 1 Ni, edges with 3 Ti, and corners with 0 to 6 Mg, 0 to 6 Zn and 0 to 6 Ni.", "The formation energy is relative to hcp Mg, hcp Zn, Ni's fitted energy, Ti's fitted energy and O₂'s fitted energy.", "The magnetic order is undecided, since the lowest states are too close to rank with confidence. Its opposed Ni moments are equal, as in an antiferromagnet, and it counts as ferrimagnetic only because no symmetry relates their sites.", "Occupations of the d shells' natural orbitals, out of 1 for each spin, with U = 2.4 eV on Ni and 1.4 eV on Ti: Ni1, majority 1.00 × 3, 0.99 × 2 and minority 0.99 × 3, 0.14 × 2; Ni2, majority 1.00 × 3, 0.99 × 2 and minority 0.99 × 3, 0.14 × 2; Ti1, majority 0.29 × 2, 0.18, 0.17 × 2 and minority 0.29 × 2, 0.17 × 2, 0.16; Ti2, majority 0.29 × 2, 0.18 × 2, 0.17 and minority 0.29 × 2, 0.17, 0.16 × 2. Other sites are left out.", "The band gap is direct, at L. Both edges of the gap belong to the spin of the negative moments. The conduction bands are as low at M, to within 0.01 eV."]}, "run_times": {"relaxation_and_ground_state": ["The learned potential PET-OMat, first guess at the structure, which DFT may not use (30 atoms): 9 s on 4 vCPUs (AMD EPYC).", "r²SCAN+U single point, 4 runs (30 atoms, 36 k-points): from 19 s (light settings) to 36 s (spin-polarised) on 4 vCPUs (AMD EPYC), summing to 1.9 min.", "r²SCAN+U single point, 14 runs (spin-polarised): from 10 s (30 atoms, 50 k-points, light settings) to 1.8 min (60 atoms, 75 k-points) on 16 vCPUs (AMD EPYC), summing to 10 min.", "r²SCAN+U relaxation (30 atoms, 36 k-points, spin-polarised, 6 steps): 25 s on 16 vCPUs (AMD EPYC).", "r²SCAN+U single point with band energies, 2 runs (30 atoms, 150 k-points, spin-polarised): 67 s (bands at 43 k-points) and 70 s (bands at 51 k-points) on 16 vCPUs (AMD EPYC).", "Together these used 3.6 vCPU-hours."]}}